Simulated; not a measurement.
{"formula": "CoRh9Ir2", "space_group": "P4/mmm", "property": "Mössbauer parameters", "of": {"nucleus": "193Ir"}, "method": {"name": "r²SCAN", "program": "dft", "known_error": "These runs use the DFT code's usual PAW data, as the ground state did."}, "notes": ["The hyperfine field rests on the calculated magnetic order, leaves out its orbital and dipolar parts, which can be as large, and isn't given as a value. It has hardly been tested at this nucleus, and may be several times off.", "Spin–orbit coupling is left out, which can move the gradients at and beside Ir. In our tests it moved some heavy elements' by next to nothing, and Bi's in Bi₂Se₃ by over half.", "The gradients are those of the magnetic state, whose order, uneven filling of the orbitals or slight distortion can give a site a gradient or an asymmetry that the structure's symmetry forbids.", "The remaining notes are on the crystal's structure and ground state.", "r²SCAN puts the magnetic metals Cr, Fe and Co too low in energy beside many of their compounds, so one that has been made can seem unstable, most of all where that element is among its competing phases.", "r²SCAN can give a metal moments that are too large, or that the real one lacks, and can choose the wrong order."], "caution": "Some of these results are doubtful; see the notes after them.", "structure": {"cell": {"a": 3.801, "c": 11.325}, "sites": [["Co", "1a", 0, 0, 0], ["Rh", "1c", 0.5, 0.5, 0], ["Rh", "2e", 0, 0.5, 0.5], ["Rh", "2h", 0.5, 0.5, 0.3337], ["Rh", "4i", 0, 0.5, 0.1631], ["Ir", "2g", 0, 0, 0.3297]], "relaxed_in": "r²SCAN", "starting_structure": "a calculated one from the Alexandria database"}, "values": {"sites": {"Ir": {"isomer_shift_mm_per_s": 0.68, "quadrupole_splitting_mm_per_s": -0.09, "contact_hyperfine_field_T": null}}}, "ground_state": {"method": "r²SCAN", "program": "dft", "energy_above_hull_meV_per_atom": 22, "magnetic_order": "antiferromagnetic"}, "notes_on_the_results": {"notes": ["The parameters are for atoms at rest. Velocities are for the γ ray of 73 keV. The splitting has the sign of eQVzz, for the ground level's tabulated quadrupole moment Q of +751 mb (Stone, IAEA, INDC(NDS)-0833, 2021).", "At Ir, a coarser mesh of k-points changes the quadrupole splitting by 0.06 mm/s.", "So its gradient, in 10²¹ V/m², isn't given as a value: Vzz = −0.55 along c and η = 0.", "At Ir the calculation gives a contact hyperfine field of size 17.8 T.", "By Löwdin's projections in the DFT code, Ir's d orbitals hold 7.83 electrons, and dxy + dx²−y² − (dxz + dyz)/2 − dz² is 0.00, with z along the axis of Vzz. These counts move charge from anions to cations, so they compare only between sites with like neighbours, and to about 0.03 electron. A positive imbalance makes Vzz more positive, but uneven p orbitals, which aren't counted, often outweigh it.", "The isomer shift is against Ir metal, from the density at the nucleus by a straight line that is fitted to the measured shifts of 7 sites. So few sites make the known error itself unsure, and five of them are complex ions, which we calculated in salts of our own choice."]}, "run_times": {"this_property": ["r²SCAN single point with electric field gradients (24 atoms, 576 k-points, spin-polarised): 6.0 min on 16 vCPUs (Intel Xeon).", "r²SCAN single point with electric field gradients on a coarser k-mesh as a check (24 atoms, 324 k-points, spin-polarised): 3.6 min on 16 vCPUs (Intel Xeon).", "r²SCAN single point (24 atoms, 400 k-points, spin-polarised): 85 s on 16 vCPUs (AMD EPYC).", "Together these used 2.9 vCPU-hours."]}}